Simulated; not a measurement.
{"formula": "Ti3Fe2Co", "space_group": "P-3m1", "property": "relaxed structure and formation energy", "method": {"name": "r²SCAN", "program": "dft", "known_error": "On magnetic metals in our tests, it missed measured formation enthalpies by 0.08 eV per atom and volumes by 2% on average. Its competing phases and elements may have used any of our builds. Put on one zero, their energies agreed within 0.13 meV per atom in nine of ten, but about one magnetic run in fifty ended in another state."}, "notes": ["A learned potential took the relaxation's first steps, and DFT finished it. No distortion of lower symmetry was looked for, except any that an order of spins or orbitals brings, so the crystal may be unstable against one.", "The hull is built from a list of measured and predicted phases of these elements, in the same method. Most of those were relaxed by a learned potential and then loosely by DFT, which in a few left the potential's cell as it was.", "In our tests the cohesive energies of 22 transition metals missed by 0.4 eV per atom on average, and a compound carries its elements' errors in proportion.", "The states at the Fermi level are averaged over about 0.1 eV.", "A label such as Ti1 counts that element's sites, in the structure's order.", "The formation energy is relative to ω-Ti (lower in r²SCAN than its usual form), ferromagnetic bcc Fe and ferromagnetic fcc Co (lower in r²SCAN than its usual form).", "r²SCAN puts the magnetic metals Cr, Fe and Co too low in energy beside many of their compounds, so one that has been made can seem unstable, most of all where that element is among its competing phases. In our tests, the formation energies of CoSb, Co₂P, Zr₂Co, HfCo₂, FeGe, FeSi and Cr₃Si lay about 0.1 to 0.2 eV per atom above measured ones, but those of Pt's alloys with Cr or Fe (CrPt₃, FePt, FePt₃ and Fe₃Pt) lay about as far below.", "r²SCAN can give a metal moments that are too large, or that the real one lacks, and can choose the wrong order."], "structure": {"cell": {"a": 4.205, "c": 10.304}, "sites": [["Ti", "2c", 0, 0, 0.2478], ["Ti", "2d", "1/3", "2/3", 0.0818], ["Ti", "2d", "1/3", "2/3", 0.5837], ["Fe", "1a", 0, 0, 0], ["Fe", "1b", 0, 0, 0.5], ["Fe", "2d", "1/3", "2/3", 0.8326], ["Co", "2d", "1/3", "2/3", 0.3329]], "relaxed_in": "r²SCAN", "before_relaxation": {"source": "a calculated one from the Alexandria database", "space_group": "P-3m1", "cell": {"a": 4.191, "c": 10.249}, "sites": [["Ti", "2c", 0, 0, 0.2482], ["Ti", "2d", "1/3", "2/3", 0.082], ["Ti", "2d", "1/3", "2/3", 0.5834], ["Fe", "1a", 0, 0, 0], ["Fe", "1b", 0, 0, 0.5], ["Fe", "2d", "1/3", "2/3", 0.833], ["Co", "2d", "1/3", "2/3", 0.3325]]}}, "values": {"formation_energy_eV_per_atom": -0.288, "energy_above_hull_meV_per_atom": 4, "cohesive_energy_eV_per_atom": 4.97, "band_gap_eV": 0.0, "states_at_fermi_level_per_eV_per_atom": 0.4, "unenhanced_sommerfeld_coefficient_mJ_per_K2_per_mol_of_atoms": 0.94, "density_g_per_cm3": 6.61, "volume_Å3_per_atom": 13.15, "magnetic_order": "ferrimagnetic", "kind_of_order_is_decided_in_this_method": true, "net_moment_μB_per_formula_unit": 1.08, "dimensions_of_bonding": 3, "is_polar": false, "nearest_neighbours_Å": {"Ti–Fe": 2.55, "Ti–Co": 2.58}, "neighbours": {"Ti1": "5 Fe (1 at 2.55, 3 at 2.57 and 1 at 2.60 Å), 3 Co at 2.58 Å and 6 Ti (3 at 2.97 and 3 at 2.98 Å)", "Ti2": "7 Fe (4 at 2.57 and 3 at 2.58 Å), 1 Co at 2.59 Å and 6 Ti (3 at 2.96 and 3 at 2.97 Å)", "Ti3": "4 Fe (1 at 2.56 and 3 at 2.58 Å), 4 Co at 2.58 Å and 6 Ti at 2.98 Å", "Fe1": "8 Ti (2 at 2.55 and 6 at 2.57 Å) and 6 Fe at 2.98 Å", "Fe2": "8 Ti (6 at 2.58 and 2 at 2.60 Å) and 6 Co at 2.98 Å", "Fe3": "8 Ti (1 at 2.56, 4 at 2.57 and 3 at 2.58 Å), 3 Co at 2.97 Å and 3 Fe at 2.98 Å", "Co": "8 Ti (7 at 2.58 and 1 at 2.59 Å) and 6 Fe (3 at 2.97 and 3 at 2.98 Å)"}, "lowest_mixture_of_other_formulas": [{"formula": "Ti2FeCo", "space_group": "Fm-3m", "share_of_atoms": 0.667, "formation_energy_eV_per_atom": -0.324, "structure_is_from": "the Materials Project"}, {"formula": "TiFe", "space_group": "Pm-3m", "share_of_atoms": 0.333, "formation_energy_eV_per_atom": -0.228, "structure_is_from": "the Materials Project"}], "energy_above_that_mixture_meV_per_atom": 4}, "notes_on_the_results": {"notes": ["Another structure of this formula, one from Alexandria in space group P4/mmm, lies 4 meV per atom above the crystal, which counts as a tie, and has nearly the same volume."]}, "run_times": {"relaxation_and_ground_state": ["The learned potential PET-OMat, first guess at the structure, which DFT may not use (12 atoms): 9 s on 4 vCPUs (AMD EPYC).", "r²SCAN single point, 2 runs (12 atoms, spin-polarised): 36 s (72 k-points) and 52 s (243 k-points, light settings) on 4 vCPUs (AMD EPYC).", "r²SCAN relaxation, 3 runs (spin-polarised): from 11 s (12 atoms, 243 k-points, 5 steps) to 34 s (24 atoms, 126 k-points, 6 steps) on 16 vCPUs (AMD EPYC), summing to 62 s.", "r²SCAN single point, 6 runs (12 atoms, light settings): from 19 s (400 k-points) to 80 s (243 k-points, spin-polarised) on 4 vCPUs, summing to 3.7 min.", "r²SCAN single point, 58 runs (spin-polarised): from 6 s (12 atoms, 400 k-points, light settings) to 1.8 min (24 atoms, 200 k-points, light settings) on 16 vCPUs, summing to 19 min.", "r²SCAN single point with band energies (12 atoms, 576 k-points, bands at 192 k-points, spin-polarised): 19 s on 16 vCPUs (AMD EPYC).", "Together these used 5.8 vCPU-hours."]}}